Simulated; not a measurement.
{"material": "amorphous SiO₂/largely crystalline HfO₂ with an oxide layer of 75% Ga and 25% Pr", "family": "dipole layers between amorphous silica and largely crystalline hafnia", "design": {"dopant": "Ga", "codopant": "Pr", "share": 25}, "added_cations_1e14_per_cm2": {"Ga": 5.44, "Pr": 1.81}, "method": "Learned potentials made this structure. NEP89 quenched the two films, and PET-MAD relaxed them, and then, with every mass set to 25 u, melted the middle of the stack at 5000 K, held it at 3200 K for 4.5 ps, cooled it to 1400 K in 9 ps and then to 100 K, and relaxed it. r²SCAN in our DFT code at 500 eV (PAW, Γ point, dipole correction) then relaxed it for up to 12 steps, towards 0.12 eV/Å. Atoms tagged 0 stayed where the potentials put them, and those tagged 2 moved as one body. The undoped stacks' and crystalline oxides' values were calculated beforehand in our DFT code, with the same PAW files. A threshold shift is the vacuum step of a blank, which is the same stack with a layer of HfO₂, less this stack's. The learned potential is poor for open 4f shells, so it melted La in place of Pr, and only the DFT relaxation tells the two apart. There Pr is trivalent, with its 4f electrons held in the core, so their levels are left out of the gap.", "check_against_measurements": "This method missed its check: for six elements, differences between mean shifts were 0.32 V off, where 0.25 was allowed and predicting no change gives 0.44. That supports a large change's direction, and not its size. The other quantities are unchecked. No measured shift was compared for Ga. No measured shift was compared for Pr.", "limits": "There is no silicon channel, gate metal or fixed charge, and the layer was put at the interface by hand. The potentials have no explicit long-range electrostatics. PET-MAD's energies favour large dipoles more than r²SCAN's do, so it probably exaggerates differences between layers. The slab's free faces can set its gap. The melt's height is fixed by an assumed volume for each oxide, which the added thickness mostly repeats.", "note": "This is one small glass. Its step scatters from glass to glass by 0.6 to 1.2 V, depending on the layer, so only the mean of many is a prediction. A state's shares are as our DFT code divides it among the atoms, and another division would give other shares.", "caution": "Some of these results are doubtful; see the notes after them.", "zero_of_the_shifts": "The blank only adds HfO₂ to HfO₂, which should shift nothing, yet its vacuum step lies 0.26 ± 0.05 V from that of the stack with no layer, for an unknown cause. So the zero of these shifts is unsure by about that much, and those from the blank were mostly more negative than the measured ones. This layer's mean shift is negative from the blank and positive from the stack with no layer, so the calculation doesn't show which way it moves a threshold.", "threshold_shift_of_all_cells_V": {"mean": -0.034, "standard_error": 0.068, "cells": 127, "mean_from_the_stack_with_no_layer": 0.227}, "r2SCAN": {"vacuum_step_hafnia_less_silica_eV": -2.206, "slab_gap_eV": 4.05, "highest_filled_state_shares": {"O": 0.95, "Si": 0.0, "Hf": 0.03, "Ga": 0.02, "Pr": 0.0}, "lowest_empty_state_shares": {"O": 0.39, "Si": 0.0, "Hf": 0.61, "Ga": 0.0, "Pr": 0.0}, "threshold_shift_V": 0.283, "largest_force_left_eV_per_angstrom": 0.104, "dopants": {"Ga": {"effective_coordination_number": 4.05, "oxygen_bond_angstrom": 1.863, "share_of_its_oxygens_on_Si": 0.32, "share_of_its_oxygens_on_Hf": 0.58}, "Pr": {"effective_coordination_number": 5.57, "oxygen_bond_angstrom": 2.434, "share_of_its_oxygens_on_Si": 0.5, "share_of_its_oxygens_on_Hf": 0.42}}, "Si_O_Si_bridges": 43, "oxygens_on_one_Si": 10, "O_O_bonds": 0}, "structure_from_the_learned_potentials": {"cell_angstrom": [10.5, 10.5, 29.0], "elements": "O O O O O Si O Si O O O O Si O Si O Si O Si O O O O Si O Si Si Si O Si O O O Si O Si Si O Si Si O O Si O O Si O Si O O O O O O O Si Si O O O O Si O O O O O O Si O O Si O O O O Hf O Hf Hf Hf Hf O O O O O O O Hf O O O O O O Hf O Hf Hf O O O O O O Hf O O O O Hf O Hf O O O Hf O Hf O O O O Hf O O O O O Hf Hf Hf O O Hf Hf O O Hf O Hf Hf Hf Ga O Ga O O O O O O Pr O O Ga O Ga Pr O Ga Ga O", "tags": "11101000101010011001111111101001000111111101001000110011101000000100001011211122222121222121112122121111212211212121222222112212221211111211211211111111111111111111", "positions_angstrom": [[4.206, 1.77, 10.562], [6.795, 8.172, 11.796], [5.309, 6.054, 11.649], [7.817, 4.798, 8.124], [0.454, 4.263, 12.274], [1.522, 1.25, 6.373], [5.402, 3.393, 7.867], [4.64, 0.647, 6.504], [8.626, 10.257, 15.274], [2.52, 8.545, 5.553], [4.028, 4.71, 9.87], [1.077, 5.396, 6.854], [4.432, 0.459, 9.614], [9.558, 6.74, 8.085], [8.636, 4.002, 6.968], [9.542, 0.938, 9.455], [2.433, 7.692, 11.639], [3.071, 0.876, 6.259], [10.462, 2.067, 8.726], [3.492, 8.511, 12.497], [2.539, 7.742, 10.016], [7.517, 6.545, 10.008], [6.136, 10.11, 13.172], [10.175, 3.73, 10.994], [10.083, 10.44, 11.963], [0.142, 9.198, 12.886], [6.513, 9.783, 11.613], [1.106, 8.886, 6.27], [9.168, 2.491, 11.487], [4.436, 5.568, 5.872], [0.708, 10.421, 5.81], [0.629, 2.964, 9.909], [4.964, 9.688, 5.87], [10.241, 6.297, 6.666], [1.336, 2.779, 5.767], [8.727, 8.636, 15.205], [3.937, 5.176, 11.398], [7.3, 7.827, 15.293], [4.057, 2.24, 12.136], [9.156, 0.916, 11.042], [2.717, 6.099, 11.892], [9.49, 4.952, 10.151], [2.011, 4.146, 6.4], [7.701, 0.256, 11.169], [1.316, 8.785, 7.897], [4.153, 4.334, 8.352], [5.425, 2.215, 12.937], [5.995, 3.208, 6.343], [0.04, 7.7, 5.888], [4.352, 5.691, 7.493], [9.518, 8.42, 13.759], [0.091, 5.83, 17.933], [7.597, 3.036, 6.237], [9.241, 5.176, 5.998], [2.998, 10.23, 9.431], [1.912, 0.867, 14.077], [6.902, 6.537, 11.513], [9.753, 3.099, 7.709], [7.562, 5.791, 12.765], [5.626, 4.54, 5.478], [3.855, 8.33, 7.792], [4.02, 8.399, 6.162], [4.667, 7.1, 5.426], [5.421, 1.825, 5.738], [1.115, 1.322, 7.918], [5.4, 9.962, 10.461], [2.792, 3.655, 7.753], [5.012, 0.698, 8.088], [2.661, 8.774, 8.814], [3.067, 4.83, 5.358], [2.854, 1.396, 12.866], [8.626, 5.834, 9.054], [9.396, 8.593, 19.408], [3.882, 0.462, 17.932], [2.261, 2.101, 23.641], [5.665, 0.922, 15.792], [3.902, 9.661, 19.503], [5.802, 5.574, 20.077], [7.511, 8.499, 23.214], [2.259, 5.913, 22.119], [0.51, 8.5, 23.216], [0.511, 3.248, 23.216], [7.511, 7.026, 21.826], [4.607, 5.544, 17.862], [0.51, 9.75, 21.632], [9.236, 0.533, 19.982], [0.511, 1.777, 21.826], [5.762, 7.354, 23.64], [0.511, 4.5, 21.633], [4.188, 4.336, 19.503], [9.258, 9.793, 23.587], [7.632, 3.323, 17.708], [1.064, 3.5, 17.709], [5.254, 6.092, 15.404], [9.259, 2.101, 23.64], [7.435, 0.81, 18.068], [4.011, 8.499, 23.217], [7.509, 1.776, 21.826], [5.942, 2.278, 17.41], [5.76, 5.912, 22.118], [5.699, 10.465, 19.986], [2.364, 5.756, 19.801], [9.388, 3.315, 19.556], [3.672, 3.818, 12.215], [2.26, 7.352, 23.642], [1.948, 8.55, 18.982], [5.759, 0.663, 22.116], [9.26, 7.352, 23.641], [9.633, 2.296, 16.352], [7.118, 8.375, 18.208], [4.008, 4.498, 21.635], [0.492, 9.818, 19.53], [7.51, 9.75, 21.63], [5.763, 7.232, 17.164], [4.008, 9.749, 21.633], [7.416, 5.89, 17.749], [2.258, 9.794, 23.59], [2.26, 0.664, 22.117], [0.511, 7.027, 21.827], [9.26, 0.664, 22.115], [5.76, 2.103, 23.641], [5.76, 4.544, 23.592], [10.17, 4.764, 15.088], [9.138, 5.794, 19.96], [7.51, 3.248, 23.216], [4.01, 1.776, 21.827], [2.365, 3.166, 19.814], [4.01, 7.025, 21.83], [7.508, 4.5, 21.633], [2.257, 4.543, 23.593], [7.47, 4.512, 19.412], [9.26, 5.913, 22.117], [7.563, 9.854, 19.46], [5.746, 3.572, 15.853], [3.867, 3.099, 17.592], [2.274, 1.914, 18.292], [4.005, 4.651, 16.086], [9.26, 4.542, 23.59], [2.301, 0.451, 19.991], [9.176, 1.895, 18.147], [5.761, 9.794, 23.589], [0.537, 4.507, 19.465], [9.006, 7.104, 18.128], [4.01, 3.248, 23.217], [0.837, 3.817, 13.957], [9.578, 8.024, 16.463], [0.926, 4.974, 16.441], [0.894, 8.094, 11.988], [2.432, 6.096, 16.741], [2.3, 4.141, 15.058], [0.592, 1.895, 14.114], [7.907, 2.264, 14.17], [2.708, 0.808, 15.489], [7.705, 4.639, 14.803], [4.669, 8.674, 16.026], [5.77, 3.083, 19.385], [4.166, 10.405, 16.146], [4.374, 7.94, 18.595], [2.711, 6.954, 18.364], [5.208, 7.889, 13.843], [0.538, 0.771, 18.129], [6.38, 1.231, 14.094], [9.358, 1.368, 14.874], [1.23, 9.915, 13.865]]}, "structure_after_r2SCAN": {"cell_angstrom": [10.5, 10.5, 29.0], "elements": "O O O O O Si O Si O O O O Si O Si O Si O Si O O O O Si O Si Si Si O Si O O O Si O Si Si O Si Si O O Si O O Si O Si O O O O O O O Si Si O O O O Si O O O O O O Si O O Si O O O O Hf O Hf Hf Hf Hf O O O O O O O Hf O O O O O O Hf O Hf Hf O O O O O O Hf O O O O Hf O Hf O O O Hf O Hf O O O O Hf O O O O O Hf Hf Hf O O Hf Hf O O Hf O Hf Hf Hf Ga O Ga O O O O O O Pr O O Ga O Ga Pr O Ga Ga O", "tags": "11101000101010011001111111101001000111111101001000110011101000000100001011211122222121222121112122121111212211212121222222112212221211111211211211111111111111111111", "positions_angstrom": [[4.083, 1.913, 10.395], [6.751, 8.301, 11.695], [5.325, 6.153, 11.615], [7.817, 4.798, 8.124], [0.532, 4.387, 12.152], [1.522, 1.25, 6.373], [5.402, 3.393, 7.867], [4.64, 0.647, 6.504], [8.534, 10.656, 14.978], [2.52, 8.545, 5.553], [4.013, 4.787, 9.859], [1.077, 5.396, 6.854], [4.37, 0.534, 9.578], [9.558, 6.74, 8.085], [8.636, 4.002, 6.968], [9.478, 0.978, 9.392], [2.42, 7.777, 11.642], [3.071, 0.876, 6.259], [10.462, 2.067, 8.726], [3.446, 8.694, 12.43], [2.514, 7.75, 10.02], [7.543, 6.583, 10.002], [6.199, 10.218, 13.162], [10.215, 3.767, 10.946], [10.149, 10.528, 11.816], [0.135, 9.337, 12.819], [6.504, 9.924, 11.582], [1.106, 8.886, 6.27], [9.2, 2.554, 11.462], [4.436, 5.568, 5.872], [0.708, 10.421, 5.81], [0.658, 2.951, 9.896], [4.964, 9.688, 5.87], [10.241, 6.297, 6.666], [1.336, 2.779, 5.767], [8.673, 9.034, 15.063], [3.953, 5.272, 11.383], [7.256, 8.246, 15.278], [4.011, 2.326, 11.984], [9.158, 0.995, 10.98], [2.773, 6.208, 11.96], [9.502, 4.961, 10.118], [2.011, 4.146, 6.4], [7.706, 0.366, 11.156], [1.316, 8.785, 7.897], [4.153, 4.334, 8.352], [5.411, 2.148, 12.679], [5.995, 3.208, 6.343], [0.04, 7.7, 5.888], [4.352, 5.691, 7.493], [9.421, 8.656, 13.645], [0.133, 6.322, 17.698], [7.597, 3.036, 6.237], [9.241, 5.176, 5.998], [2.973, 10.237, 9.424], [1.861, 1.071, 13.934], [6.912, 6.656, 11.488], [9.753, 3.099, 7.709], [7.563, 6.02, 12.795], [5.626, 4.54, 5.478], [3.855, 8.33, 7.792], [4.02, 8.399, 6.162], [4.667, 7.1, 5.426], [5.421, 1.825, 5.738], [1.115, 1.322, 7.918], [5.355, 10.127, 10.489], [2.792, 3.655, 7.753], [5.012, 0.698, 8.088], [2.661, 8.774, 8.814], [3.067, 4.83, 5.358], [2.784, 1.492, 12.677], [8.626, 5.834, 9.054], [9.458, 9.102, 19.201], [3.956, 0.941, 17.708], [2.317, 2.634, 23.398], [5.695, 1.245, 15.651], [3.964, 10.158, 19.274], [5.859, 6.081, 19.837], [7.567, 9.032, 22.971], [2.315, 6.446, 21.876], [0.566, 9.033, 22.974], [0.567, 3.782, 22.973], [7.567, 7.559, 21.583], [4.643, 6.005, 17.658], [0.566, 10.284, 21.389], [9.294, 1.052, 19.744], [0.567, 2.311, 21.584], [5.818, 7.887, 23.397], [0.567, 5.034, 21.391], [4.23, 4.826, 19.291], [9.314, 10.326, 23.345], [7.622, 3.753, 17.491], [1.049, 3.953, 17.501], [5.368, 6.404, 15.249], [9.315, 2.634, 23.397], [7.525, 1.242, 17.816], [4.067, 9.032, 22.975], [7.565, 2.309, 21.583], [5.936, 2.638, 17.238], [5.816, 6.446, 21.875], [5.759, 10.992, 19.736], [2.402, 6.279, 19.574], [9.414, 3.836, 19.319], [3.704, 3.912, 12.204], [2.316, 7.885, 23.4], [2.003, 9.063, 18.727], [5.815, 1.196, 21.873], [9.316, 7.885, 23.399], [9.566, 2.768, 16.082], [7.156, 8.787, 18.091], [4.064, 5.032, 21.392], [0.546, 10.319, 19.283], [7.566, 10.283, 21.388], [5.84, 7.677, 16.951], [4.064, 10.282, 21.39], [7.505, 6.315, 17.499], [2.314, 10.327, 23.348], [2.316, 1.197, 21.874], [0.567, 7.56, 21.584], [9.316, 1.197, 21.872], [5.816, 2.636, 23.398], [5.816, 5.078, 23.35], [10.234, 5.164, 14.897], [9.181, 6.313, 19.735], [7.566, 3.781, 22.974], [4.066, 2.31, 21.585], [2.377, 3.674, 19.606], [4.066, 7.558, 21.587], [7.564, 5.033, 21.39], [2.313, 5.077, 23.35], [7.5, 4.982, 19.173], [9.316, 6.446, 21.875], [7.624, 10.336, 19.236], [5.724, 3.879, 15.685], [3.892, 3.557, 17.436], [2.301, 2.402, 18.087], [4.054, 5.045, 15.916], [9.316, 5.075, 23.347], [2.349, 0.958, 19.751], [9.223, 2.398, 17.919], [5.817, 10.327, 23.347], [0.58, 5.013, 19.233], [9.041, 7.588, 17.946], [4.066, 3.781, 22.975], [0.888, 4.102, 13.859], [9.603, 8.565, 16.317], [0.981, 5.452, 16.224], [0.886, 8.153, 12.034], [2.492, 6.54, 16.533], [2.338, 4.504, 14.932], [0.601, 2.161, 13.982], [7.849, 2.623, 13.998], [2.691, 1.105, 15.323], [7.771, 4.893, 14.836], [4.632, 9.008, 15.813], [5.808, 3.566, 19.195], [4.177, 10.749, 15.939], [4.43, 8.431, 18.396], [2.776, 7.46, 18.122], [5.216, 8.085, 13.68], [0.574, 1.26, 17.876], [6.445, 1.427, 13.955], [9.338, 1.746, 14.649], [1.153, 10.119, 13.826]]}, "notes_on_the_results": {"known_limit": "Where our DFT code holds a lanthanide's 4f shell in the core, it uses pslibrary's PAW files with an added f projector. That projector was set by agreement with VASP, so a repeat in VASP isn't wholly independent. "}, "run_times": ["melt and quench of 2 cells with the learned potential PET-MAD, 64 runs (164 atoms): 2,189 to 5,315 s each on 4 vCPUs (AMD EPYC, Intel Xeon).", "r²SCAN relaxation in our DFT code, 127 runs (164 atoms): 112 to 1,288 s each on 16 vCPUs (AMD EPYC, Intel Xeon).", "HSE06 single point in our DFT code, 4 runs (164 atoms): 423 to 804 s each on 16 vCPUs (AMD EPYC, Intel Xeon).", "r²SCAN relaxation in our DFT code (164 atoms): 599 s on 16 vCPUs (AMD EPYC)."]}